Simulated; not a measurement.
{"formula": "Sr8In2Al", "space_group": "Immm", "property": "Bader charges", "method": {"name": "r²SCAN, with Bader's analysis of the density", "program": "our DFT code", "known_error": "In our tests on over 100 crystals, our DFT code's and VASP's mean charges of an element differed by 0.01 e in the median, and by about 0.3 e at most, in perchlorates, where our DFT code's match a calculation with all the electrons."}, "notes": ["Sites are numbered by element in the order of the structure's list, and are given only where an element's atoms differ by 0.05 e or more.", "A Bader charge is not an oxidation state: in a salt it's usually smaller, and in an alloy it also counts how the atoms share the space.", "Our own script averages the atoms' charges, and gives any maximum of the density on a bond between two like atoms of a non-metal or metalloid to those atoms.", "Electrons between the atoms, as in an electride, count as an atom's unless the density has a maximum there."], "caution": "The crystal's structure or ground state is in some doubt; see the notes after the results.", "values": {"mean_charges_e": {"Sr": 1.1, "In": -2.9, "Al": -3.0}, "charges_of_unlike_sites_e": {"Sr1": 1.13, "Sr2": 1.02, "Sr3": 1.13}, "mean_basin_volumes_Å3": {"Sr": 27.1, "In": 73.6, "Al": 73.9}}, "structure": {"cell": {"a": 5.889, "b": 8.131, "c": 18.301}, "sites": [["Sr", "4g", 0, 0.2574, 0], ["Sr", "4i", 0, 0, 0.1909], ["Sr", "8l", 0, 0.2352, 0.3595], ["In", "4j", 0.5, 0, 0.3155], ["Al", "2b", 0, 0.5, 0.5]], "relaxed_in": "r²SCAN", "starting_structure": "a calculated one from the Alexandria database"}, "ground_state": {"method": "r²SCAN", "program": "our DFT code", "energy_above_hull_meV_per_atom": 78, "magnetic_order": "none"}, "notes_on_the_results": {"notes": ["The remaining notes are on the crystal's structure and ground state.", "The crystal's relaxation moved far from the starting structure."]}, "run_times": {"this_property": ["Our DFT code, r²SCAN single point with Bader charges (11 atoms, 192 k-points): 38 s on 4 vCPUs (AMD EPYC)."]}}